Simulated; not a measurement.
{"property": "capture of carriers at a defect's level", "host": "4H-SiC", "formula": "SiC", "space_group": "P6_3mc", "defect": "B on a site of C next to Be on a site of Si", "symbol": "B_C–Be_Si", "level": "(-2/-3)", "lies_on": "the hexagonal site of Si and the quasi-cubic site of C", "series": ["Capture at the levels of B_C–Be_Si in 4H-SiC", "Capture at the (-2/-3) level of B_C in 4H-SiC, alone and with a neighbouring defect", "Capture at the (-2/-3) level of Be_Si in 4H-SiC, alone and with a neighbouring defect"], "method": "Every value is calculated by DFT, and not measured, in our plane-wave PAW DFT code. Each is under its method's name: the screened hybrid HSE06; DD-r²SCAN, which is r²SCAN with a share of 1/ε∞ = 0.151 of unscreened exact exchange; the middle-range hybrid HISS; or plain r²SCAN, whose gap is too narrow. The cell has 160 sites, on r²SCAN's lattice, with a shifted 2×2×2 k-mesh and smooth cutoffs centred on 390 eV (HSE06, DD-r²SCAN, HISS and r²SCAN). Each charge's start came from a search of many sites, shapes and spins in r²SCAN and HSE06, on an earlier build. HSE06 relaxed those starts. To find two states that a downhill path joins, one charge's structure is then given the other charge and relaxed. Each method relaxed both states at those spins, and followed each along the line through the minima, with closed shells kept unpolarised. Lower electronic states were searched for at both minima's structures, and not at the other points. The points take a looser SCF tolerance than the default, which moved a test's energy by under 0.2 meV. Where the carrier leaves its orbital on the defect, the difference of the two curves is extended as a straight line. Levels have Kumagai and Oba's correction (Phys. Rev. B 89, 195205), and count from that method's own band edges. The ions beyond the cell are added, as a second vibration that a point charge displaces, to the relaxation energies, Huang–Rhys factors, light, barriers and cross-sections. Cross-sections follow Alkauskas, Yan and Van de Walle (Phys. Rev. B 90, 075202), on each method's anharmonic curves. All take HSE06's electron–phonon coupling with the bands within 26 meV of the edge, uncorrected for the cell's charge, and a point charge's Sommerfeld factor at HSE06's harmonic mean mass. That analysis is by our own code. There is no spin–orbit coupling, dispersion term, vibrational entropy or narrowing of the gap by vibrations.", "lab_check": {"result": "This kind missed most of the marks that were set before it was compared with measurements. Only its levels passed. The figures are HSE06's, mostly for Si, Ge and GaN, and no gate oxide or silicon nitride was checked.", "levels": "Passed in HSE06 and DD-r²SCAN, and missed in the other two. 55 of 57 were found, and missed by 0.13 eV on average (10% of the gap), and by up to 0.67. DD-r²SCAN's missed by 0.13, HISS's by 0.18 and r²SCAN's by 0.28. Differences within a host missed by 0.14 eV, which is 90% of their mean size, though those over 0.2 eV had the right sign in 93% of pairs. The only three in oxides (Ga₂O₃ and ZnO) were all about 0.4 eV too shallow (34 to 71% of their depth). HSE06's gaps of GaN and AlN are 8% too narrow, and the other hybrids' 5 to 16% too wide. Oxides' gaps may be further off.", "relaxation_energies": "Missed. 20 were too large by 0.17 eV on average (53% of the measured mean), as an offset and not a factor, and the other hybrids' were larger still. In GaN about 0.07 eV of that comes from how the measured ones are defined. Changes within a host were good to 28%, and those over 0.1 eV had the right sign in 96% of pairs. Ten phonon energies were 37% too low, largely as they leave out the ions beyond the cell.", "light": "Missed. All 16 energies were too low, by 0.45 eV on average (17%; DD-r²SCAN's missed by 12% and HISS's by 11%) and by up to 1.3 in ZnO, though changes over 0.2 eV within a host all had the right sign. Ten widths in GaN were within 11% on average, but their order was unreliable.", "cross_sections": "Missed badly. 30 of 44 got a value. The 16 that release under three times their relaxation energy were off by a median factor of 10, and by up to 10⁵. The other 14 were off by a median factor of about 6,000, and by up to 10¹⁰ or more, nearly all too low, as were all 7 at attractive centres.", "barriers": "Missed. The cross-sections' own had a value for only 11, which missed by 0.02 eV on average, or as much as their size. Of the 16 classical barriers on the curves, 8 were under 0.1 eV, and the rest were 0.12 to 2.3 eV. So a high barrier or a small cross-section here doesn't show that the real capture is slow."}, "known_error": "A random sample, of 69 levels of 25 defects, was repeated in HSE06 in a cell about twice as large, at one k-point. In gaps over 2 eV the levels moved by 0.3% of the gap on average, the relaxation energies by 1.5% of their mean and the barriers by 5% of theirs. In narrower gaps those were 1.3%, 7% and 27%, the last mostly in a few cases. Cross-sections typically moved under twofold, but at worst by over 10⁵ (in Ge). By the later, fuller set of those repeats, about one in nine distances between the minima, and one in seven Huang–Rhys factors, moved by 10% or more. Searching 26 crossings in all coordinates changed their barriers by about 20% of their mean, and lowered 5 by over 0.1 eV. In a small cell, VASP's HSE06 repeated 172 sums of the two relaxation energies to 0.3% of their mean in the wider gaps, and to 0.5% in the narrower. In one more it ended in another electronic state, and was 55% higher. A barrier that rests on an extended curve is rough. Searching 61 defects again, with three times the random moves, found a lower state at 7 of their 183 stable charges (4%).", "definitions": "Q is the mass-weighted distance along the straight line from the higher charge's minimum (x = 0) to the lower's (x = 1). A charge's relaxation energy is its energy at the other's structure above its own minimum. Its phonon energy is from the cell's curvature along Q about that minimum, and its Huang–Rhys factor counts the phonons in its relaxation. A barrier on the curves is the least classical energy at which the two states meet, with the carrier at its band's edge. Tunnelling or a crossing off the line can make a real activation energy far lower, and a repulsive centre's field adds to it. Marcus's is (released − λ)²/4λ, for the mean relaxation energy λ, where the two are within twofold. A capture is inverted if it releases more than the final charge's relaxation energy. Light's energies are vertical ones, between the level and that band's edge. They're given where they lie in the gap and both charges keep the carrier on the defect, and don't show that it glows. A width is at half height, for a Gaussian. It takes one vibration along the line for all those in the cell, and so is narrower than they would give wherever soft and stiff ones both take part. A cross-section is for direct capture by many phonons alone, into one final structure, and is the coefficient over √(3kT/m), with the density-of-states mass. It leaves out capture through excited or hydrogen-like states, other vibrations, Auger capture and light, so a real one can be far larger. The carrier is taken to be in its band, though many oxides trap holes by themselves. A host's atom between the sites, with an empty site beside it, has sometimes just swung aside by about 1 Å, with its bonds whole. A small v is a vacancy.", "notes_with_values_in_HSE06_unless_they_name_another_method": ["Some of these results are doubtful; see the notes after them."], "band_gap_eV": {"HSE06": 3.14, "DD-r²SCAN": 3.5, "HISS": 3.68, "r²SCAN": 2.61}, "level_above_valence_band_eV": {"HSE06": 3.0, "DD-r²SCAN": 3.21, "HISS": 3.44, "r²SCAN": 2.64}, "distance_between_the_minima_u½Å": {"HSE06": 0.85, "DD-r²SCAN": 0.86, "HISS": 0.88, "r²SCAN": 0.84}, "longest_move_of_an_atom_Å": {"HSE06": 0.13, "DD-r²SCAN": 0.14, "HISS": 0.15, "r²SCAN": 0.13}, "part_of_each_relaxation_energy_from_ions_beyond_the_cell_eV": 0.09, "states": [{"charge": -2, "net_spin_μB": 1, "structure_in_HSE06": "One B lies on a 4-fold site of C, with 3 Si at 1.91 Å and 1 Be at 2.13 Å. One Be lies on a 4-fold site of Si, with 3 C at 1.84 to 1.85 Å and 1 B at 2.13 Å. Those two atoms are 2.13 Å apart.", "relaxation_energy_eV": {"HSE06": 0.5, "DD-r²SCAN": 0.52, "HISS": 0.56, "r²SCAN": 0.48}, "phonon_energy_meV": {"HSE06": 67, "DD-r²SCAN": 68, "HISS": 69, "r²SCAN": 66}, "Huang_Rhys_factor": {"HSE06": 6.9, "DD-r²SCAN": 7.2, "HISS": 7.6, "r²SCAN": 6.7}}, {"charge": -3, "net_spin_μB": 0, "structure_in_HSE06": "One B lies on a 4-fold site of C, with 3 Si at 1.88 Å and 1 Be at 1.91 Å. One Be lies on a 4-fold site of Si, with 3 C at 1.90 to 1.91 Å and 1 B at 1.91 Å. Those two atoms are 1.91 Å apart.", "relaxation_energy_eV": {"HSE06": 0.5, "DD-r²SCAN": 0.52, "HISS": 0.56, "r²SCAN": 0.48}, "phonon_energy_meV": {"HSE06": 73, "DD-r²SCAN": 74, "HISS": 76, "r²SCAN": 72}, "Huang_Rhys_factor": {"HSE06": 6.3, "DD-r²SCAN": 6.6, "HISS": 6.9, "r²SCAN": 6.1}}], "electron_capture": {"reaction": "B_C–Be_Si(-2) + e⁻ → B_C–Be_Si(-3)", "centre": "repulsive", "energy_released_eV": {"HSE06": 0.14, "DD-r²SCAN": 0.29, "HISS": 0.24, "r²SCAN": -0.03}, "barrier_on_the_curves_eV": {"HSE06": 0.07, "DD-r²SCAN": 0.03, "HISS": 0.05}, "Marcus's_barrier_eV": {"HSE06": 0.06, "DD-r²SCAN": 0.03, "HISS": 0.05, "r²SCAN": 0.14}, "absorbed_light_that_frees_the_carrier_eV": {"HSE06": 0.64, "DD-r²SCAN": 0.82, "HISS": 0.8, "r²SCAN": 0.45}, "direct_multiphonon_cross_section_at_300_K_cm²": {"HSE06": 5.4e-20, "DD-r²SCAN": 2.2e-19, "HISS": 1.1e-19, "r²SCAN": 2.8e-21}, "its_range_among_the_hybrids_in_decades": 0.6, "in_HSE06": {"coupling_eV_per_u½Å": 0.038, "coupling_taken_at": "B_C–Be_Si(-3)", "Sommerfeld_factor_at_300_K": 0.00034, "coefficient_at_300_K_cm³_per_s": 1.1e-12, "cross_section_cm²": {"150 K": 4.2e-21, "450 K": 1.9e-19}, "its_activation_energy_near_300_K_eV": 0.09}}, "hole_capture": {"reaction": "B_C–Be_Si(-3) + h⁺ → B_C–Be_Si(-2)", "centre": "attractive", "energy_released_eV": {"HSE06": 3.0, "DD-r²SCAN": 3.21, "HISS": 3.44, "r²SCAN": 2.64}, "barrier_rests_on_an_extended_curve_in": "HSE06, DD-r²SCAN, HISS and r²SCAN", "barrier_on_the_curves_eV": {"HSE06": "over 2.5", "DD-r²SCAN": "over 2.5", "HISS": "over 2.5", "r²SCAN": "over 2.5"}, "Marcus's_barrier_eV": {"HSE06": "over 2.5", "DD-r²SCAN": "over 2.5", "HISS": "over 2.5", "r²SCAN": 2.43}, "emitted_light_eV": {"HSE06": 2.5, "DD-r²SCAN": 2.69, "HISS": 2.88, "r²SCAN": 2.16}, "its_width_at_0_K_eV": {"HSE06": 0.47, "DD-r²SCAN": 0.48, "HISS": 0.5, "r²SCAN": 0.46}, "doubts_on_the_cross_section": "In HSE06 the capture releases over three times its relaxation energy, where one vibration gives far too little, and other routes usually take over. An attractive centre often captures much faster through its hydrogen-like states.", "direct_multiphonon_cross_section_at_300_K_cm²": {"HSE06": "under 1e-24", "DD-r²SCAN": "under 1e-24", "HISS": "under 1e-24", "r²SCAN": "under 1e-24"}, "in_HSE06": {"coupling_eV_per_u½Å": 0.057, "coupling_taken_at": "B_C–Be_Si(-2)", "Sommerfeld_factor_at_300_K": 40.0}}, "agreement_between_methods": {"the_level_lies": {"in the gap's upper half": "HSE06, DD-r²SCAN and HISS", "outside the gap": "r²SCAN"}, "the_lower_barrier_on_the_curves_is": {"the electron's": "HSE06, DD-r²SCAN, HISS and r²SCAN"}, "the_electron's_capture_is": {"not inverted": "HSE06, DD-r²SCAN, HISS and r²SCAN"}, "the_hole's_capture_is": {"inverted": "HSE06, DD-r²SCAN, HISS and r²SCAN"}, "range_of_λ_among_the_hybrids_as_percent_of_its_mean": 12}, "atoms_in_HSE06": {"orbital_that_takes_the_carrier": "By Löwdin's projections at x = 0.5 and one k-point, which can make like atoms differ, it has 56% on B1 (mostly p) and 6% on Be1 (mostly p), and 2% on the half of the atoms that is furthest from the defect.", "bonds_and_near_distances_that_change_most_Å_from_-2_to_-3": ["B1–Be1 2.127 → 1.908", "C3–Be1 1.848 → 1.911", "C2–Be1 1.844 → 1.903", "C1–Be1 1.843 → 1.898", "Si2–B1 1.908 → 1.877", "Si1–B1 1.908 → 1.877"], "columns": "atom | place at x = 0, in Å from the defect's middle | move to x = 1, in Å | moments at x = 0 and 1, in μB | Bader charges likewise", "nearest_atoms": ["B1 | 0.00 -1.00 -0.36 | 0.00 0.08 0.04 | 0.38 0.00 | -2.41 -2.83", "Be1 | 0.00 1.00 0.36 | 0.00 -0.12 -0.05 | 0.12 0.00 | 1.63 1.62", "C1 | -1.55 1.70 -0.35 | -0.01 0.03 0.00 | 0.04 0.00 | -2.88 -2.89", "C2 | 1.55 1.70 -0.35 | 0.01 0.03 0.00 | 0.03 0.00 | -2.88 -2.88", "C3 | 0.00 0.81 2.19 | 0.00 0.02 0.03 | 0.03 0.00 | -2.88 -2.88", "Si1 | -1.58 -1.85 0.31 | 0.05 0.01 -0.03 | 0.05 0.00 | 2.69 2.65", "Si2 | 1.57 -1.85 0.31 | -0.05 0.01 -0.03 | 0.05 0.00 | 2.70 2.65", "Si3 | 0.00 -0.94 -2.27 | 0.00 -0.01 0.06 | 0.05 0.00 | 2.71 2.65"]}, "curves_in_HSE06": {"columns": "x | Q in u½Å | the cell's energy in eV above its own minimum, of B_C–Be_Si(-2) | of B_C–Be_Si(-3). Brackets mark a point that the curve leaves out, as one charge's electrons are changing their state there or before it, and a dash one that wasn't obtained.", "points": ["-2.78 | -2.36 | 2.574 | (3.904)", "-2.00 | -1.70 | 1.384 | (2.805)", "-1.28 | -1.08 | 0.587 | 1.813", "-0.60 | -0.51 | 0.133 | 0.971", "0.00 | 0.00 | 0.000 | 0.409", "0.25 | 0.21 | 0.024 | 0.237", "0.50 | 0.42 | 0.099 | 0.108", "0.75 | 0.64 | 0.227 | 0.028", "1.00 | 0.85 | 0.410 | 0.000", "1.56 | 1.33 | 1.045 | 0.159", "2.08 | 1.77 | 1.934 | 0.630", "2.57 | 2.18 | (3.025) | 1.436", "3.03 | 2.58 | – | 2.646"]}, "host_crystal": {"primitive_cell_Å": ["3.0779 0.0000 0.0000", "-1.5390 2.6655 0.0000", "0.0000 0.0000 10.0772"], "supercell_matrix": [[0, 4, 0], [2, -1, -1], [-5, -2, 0]], "nearest_image_Å": 12.3, "means_over_directions_in_r²SCAN": {"optical_permittivity": 6.64, "static_permittivity": 10.0, "mean_longitudinal_optical_phonon_meV": 121}, "masses_of_one_band_and_valley_in_HSE06": {"electron": {"density_of_states": 0.35, "harmonic_mean": 0.34}, "hole": {"density_of_states": 1.6, "harmonic_mean": 0.68}}}, "notes_on_the_results": {"notes_with_values_in_HSE06_unless_they_name_another_method": ["In the search for starts this pair at -3 lay above its separated parts at every Fermi level, so there it isn't bound, and would last only while they can't move.", "In r²SCAN the level lies outside the gap, so one of the two charges would give up its carrier to a band."]}, "run_times": ["HSE06 relaxation and search for lower electronic states in our DFT code, 3 runs (160 atoms): 22 to 33 s each on one H100.", "HSE06 in our DFT code: both charges' relaxations, the points of both curves, and the searches for lower electronic states (160 atoms): 199 s on one H100.", "HSE06 relaxation of the perfect supercell, and band edges in the primitive cell, in our DFT code (160 atoms): 12 s on one H200.", "HSE06 electron–phonon couplings with the band edges in our DFT code (160 atoms): 87 s on one H100.", "DD-r²SCAN in our DFT code: both charges' relaxations, the points of both curves, and the searches for lower electronic states (160 atoms): 226 s on one H100.", "DD-r²SCAN relaxation of the perfect supercell, and band edges in the primitive cell, in our DFT code (160 atoms): 15 s on one H100.", "HISS in our DFT code: both charges' relaxations, the points of both curves, and the searches for lower electronic states (160 atoms): 225 s on one H100.", "HISS relaxation of the perfect supercell, and band edges in the primitive cell, in our DFT code (160 atoms): 33 s on one H200.", "r²SCAN in our DFT code: both charges' relaxations, the points of both curves, and the searches for lower electronic states (160 atoms): 1,492 s on 32 vCPUs (Intel Xeon Platinum 8488C).", "r²SCAN relaxation of the perfect supercell, and band edges in the primitive cell, in our DFT code (160 atoms): 17 s on 32 vCPUs (AMD EPYC)."]}